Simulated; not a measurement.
{"formula": "Ga8As7P", "space_group": "F-43m", "property": "point defect", "of": {"defect": "As on Ga's site", "site": ["Ga", "16e", 0.1251, 0.1251, 0.1251]}, "method": {"name": "r²SCAN supercell at one k-point, searched from several starting structures in PBEsol, corrected for its size, and set against HSE06's band edges", "program": "VASP 6.6.1, with our DFT code for the band edges and the permittivity, and pydefect 0.10.1 for the correction", "known_error": "This sort of defect wasn't checked systematically, but donors' levels deeper than 0.1 eV were 0.4 eV from measured ones on average, and anion vacancies' 0.6 eV; formation energies were 0.5 eV off for Schottky and Frenkel pairs, nearly all in halides, and a like calculation of neutral oxygen vacancies was 0.8 eV off."}, "notes": ["Only the nearest neighbours are listed, so longer bonds may be left out.", "The remaining notes are on the crystal's structure and ground state.", "The gap in r²SCAN is typically 20 to 30% too narrow, by our tests."], "caution": "Some of these results are doubtful; see the notes after them.", "structure": {"cell": {"a": 11.278}, "sites": [["Ga", "16e", 0.1251, 0.1251, 0.1251], ["Ga", "16e", 0.6227, 0.6227, 0.6227], ["As", "4a", 0, 0, 0], ["As", "24g", -0.0001, 0.25, 0.25], ["P", "4b", 0.5, 0.5, 0.5]], "relaxed_in": "r²SCAN", "starting_structure": "an ordered model of a disordered alloy, made by putting other elements into a structure from the Materials Project or the Crystallography Open Database and relaxing it with the learned potential PET-OMat"}, "values": {"host_band_gap_eV": 1.49, "stable_charges": [2, 1, 0], "further_charges_may_be_stable": true, "transition_levels": [{"charges": "+2/+1", "above_valence_band_eV": 0.38, "below_conduction_band_eV": 1.12}, {"charges": "+1/0", "above_valence_band_eV": 0.74, "below_conduction_band_eV": 0.75}], "formation_energy_with_fermi_level_at_valence_band_top_eV": {"+2": 0.37, "+1": 0.74, "0": 1.48}, "formation_energy_with_fermi_level_in_mid_gap_eV": 1.48, "growth_for_these_energies": {"favours_the_defect": "most", "chemical_potentials_from_elements_at_0_K_eV": {"As": 0.0, "Ga": -0.91}, "in_equilibrium_with": ["elemental As", "solid GaP from the Materials Project"]}, "opposite_growth": {"chemical_potentials_from_elements_at_0_K_eV": {"As": -0.91, "Ga": 0.0}, "in_equilibrium_with": ["elemental Ga", "solid GaP from the Materials Project"], "adds_to_formation_energy_eV": 1.81}, "unpaired_electrons": {"+2": 0, "+1": 1, "0": 0}, "capture_of_a_carrier": {"charge_before": 1, "captures": "electron", "zero_phonon_line_eV": 0.75, "relaxation_energy_eV": 0.17, "mean_phonon_energy_meV": 23, "huang_rhys_factor": 7.2, "classical_barrier_to_nonradiative_capture_eV": 0.52, "emission_peak_if_radiative_eV": 0.59, "emission_width_at_300_K_eV": 0.22}}, "ground_state": {"method": "r²SCAN", "program": "our DFT code", "energy_above_hull_meV_per_atom": 3, "magnetic_order": "none"}, "notes_on_the_results": {"notes": ["Charges from +2 to 0 were calculated, in a supercell of 64 atoms whose images lie 11.3 Å apart. There, at one mean-value k-point, away from Γ, VASP relaxed nine defect structures with PBEsol, and then, with r²SCAN, the best at each charge that the defect held. A relaxation stops, often at its first step in the second functional, once it is predicted to gain under 4 meV more in the first or 8 meV in the second, and that gain is counted. One that runs out of steps may have up to 50 meV left. The size correction (after Kumagai and Oba) uses a static permittivity of 13.2. Of two sites it is on the one that is lowest at a charge of +2, by 0.22 eV in PBEsol. Its other charges were started only there, and on another site its levels may differ.", "Aligned by the mean electrostatic potential, HSE06's valence-band top lies 0.17 eV below r²SCAN's, and its conduction-band bottom 0.24 eV above r²SCAN's, whose gap is 1.08 eV with the supercell's settings. Unless it is said below, a deep level stays put while those edges move, so its depth changes by that edge's shift.", "At a charge of +2, it has 4 As at 2.47 Å, where Ga had 4 As at 2.44 Å. At a charge of +1, with one unpaired electron and 65% of the atoms' spin on four As, it has 4 As at 2.50 to 2.53 Å, where Ga had 4 As at 2.44 Å. At a charge of 0, it has 4 As at 2.53 to 2.58 Å, where Ga had 4 As at 2.44 Å.", "These energies put the crystal 3 meV per atom above its competing phases of other formulas, which is within the functional's error, so it is taken as level with them, which narrows the chemical potentials' range or fixes them.", "At a charge of +1 the defect can capture an electron from the conduction-band bottom, which frees 0.75 eV. The atoms then move, by 2.9 amu^½ Å in mass-weighted distance, and give 0.17 eV to phonons, so the emission peaks at 0.59 eV. By the forces that set off that motion, the phonons' mean energy is 23 meV, and so the Huang–Rhys factor is 7.2. That makes the band 0.15 eV wide at half its height in the cold, and 0.22 eV at 300 K. The two states' parabolas cross 0.52 eV up, which is the classical barrier to capture without light. Any error in HSE06's gap passes into these energies. Stiff modes rule the phonons' mean energy, so the Huang–Rhys factor is a lower bound. In our tests in GaN, this method's emission peaks were 0.15 to 0.9 eV too low.", "No run was made at a negative charge, since the search stops where PBEsol shows no level of the defect's own for more electrons, so such a state isn't ruled out."]}, "run_times": {"this_property": ["Our DFT code, r²SCAN single point (16 atoms, 3×3×3 k-mesh): 8 s on 4 vCPUs (AMD EPYC).", "Our DFT code, HSE06 single point (16 atoms, 4×4×4 k-mesh): 50 s on 16 vCPUs (AMD EPYC).", "Our DFT code, r²SCAN single point with band energies (16 atoms, 4×4×4 k-mesh, bands at 4 k-points): 12 s on 4 vCPUs (AMD EPYC).", "Our DFT code, r²SCAN DFPT Γ-point phonons, permittivity and Born charges with their ground state (16 atoms, 4×4×4 k-mesh, 7×7×7 k-mesh for the density and further k-points of its own for the field's response): 97 s on 16 vCPUs (AMD EPYC).", "pydefect, finite-size charge corrections, 8 runs: 2 s each on 4 vCPUs, summing to 16 s.", "Its runs, timed or not, include those on the perfect crystal, and any on an element, but not those behind its hull of competing phases."]}}